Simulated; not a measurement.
{"formula": "Ba3Ta2Se9", "space_group": "P2_1/c", "property": "relaxed structure and ground state", "method": {"name": "r²SCAN0", "program": "dft", "in_general": "The crystal is relaxed with density functional theory in a plane-wave PAW code, using r²SCAN0, a hybrid of r²SCAN with a quarter of exact exchange, with spin. DFT starts from a learned potential's guess (PET-MAD or PET-OMat) where that lies near the starting structure, and from the starting structure too where the guess goes far. A few collinear magnetic orders are tried wherever a moment survives, and the relaxation keeps the starting symmetry unless such an order lowers it. All this is at 0 K, for perfectly ordered crystals, without zero-point energy, spin–orbit coupling, a Hubbard U or long-range dispersion forces. Here r²SCAN relaxes each crystal first and searches its magnetic orders. r²SCAN0 then relaxes it again on a coarser k-mesh, and its energy is corrected to the usual mesh by the change that r²SCAN shows between the two. In HSE06, where we tested it, that leaves an error of about 2 meV per atom in an insulator, and up to 20 in a metal. Where both functionals give a crystal no moments and a gap of over 0.15 eV, and r²SCAN shows that the coarser mesh displaces its structure, that is corrected in the same way.", "caveats": ["r²SCAN0 is meant for wide gaps. In our tests, those that it put under 5 eV were 0.8 eV too wide on average."]}, "values": {"volume_Å3_per_atom": 29.08, "density_g_per_cm3": 6.06, "formation_energy_eV_per_atom": -1.603, "band_gap_eV": 2.8, "least_direct_gap_eV": 2.8, "magnetic_order": "none"}, "structure": {"cell": {"a": 7.415, "b": 12.455, "c": 17.79, "beta": 97.65}, "sites": [["Ba", "4e", 0.2344, 0.0895, 0.0836], ["Ba", "4e", 0.2374, 0.0617, 0.4222], ["Ba", "4e", 0.2427, 0.7434, 0.745], ["Ta", "4e", 0.2198, 0.056, 0.8502], ["Ta", "4e", 0.2725, 0.07, 0.6556], ["Se", "4e", 0.0031, 0.0255, 0.2483], ["Se", "4e", 0.0012, 0.6498, 0.5829], ["Se", "4e", 0.0082, 0.1885, 0.6169], ["Se", "4e", 0.2022, 0.5839, 0.0754], ["Se", "4e", 0.2509, 0.2306, 0.7607], ["Se", "4e", 0.3181, 0.5795, 0.4404], ["Se", "4e", 0.456, 0.2119, 0.878], ["Se", "4e", 0.4826, 0.5122, 0.2632], ["Se", "4e", 0.4913, 0.1586, 0.5877]], "relaxed_in": "r²SCAN0", "starting_structure": "a measured one from the Crystallography Open Database", "before_relaxation": {"space_group": "P2_1/c", "cell": {"a": 7.358, "b": 12.374, "c": 17.593, "beta": 97.36}, "sites": [["Ba", "4e", 0.2377, 0.0887, 0.084], ["Ba", "4e", 0.2449, 0.0703, 0.4203], ["Ba", "4e", 0.246, 0.7416, 0.7472], ["Ta", "4e", 0.2196, 0.0565, 0.8505], ["Ta", "4e", 0.2747, 0.0656, 0.6539], ["Se", "4e", 0.0017, 0.025, 0.2511], ["Se", "4e", 0.0022, 0.6521, 0.582], ["Se", "4e", 0.0106, 0.1902, 0.6153], ["Se", "4e", 0.2022, 0.5868, 0.0711], ["Se", "4e", 0.256, 0.2295, 0.7588], ["Se", "4e", 0.3127, 0.5838, 0.4398], ["Se", "4e", 0.4675, 0.2045, 0.8821], ["Se", "4e", 0.4916, 0.5177, 0.2596], ["Se", "4e", 0.4952, 0.1578, 0.585]]}}, "measured": ["Measured at an unlisted temperature: a = 7.358 Å, b = 12.374 Å, c = 17.593 Å and β = 97.36° (Chung and Lee, Inorganic Chemistry, 2013; COD 4337480). The relaxed volume is 2.5% larger. In the measured cell, the relaxed fractional coordinates put every atom within 0.14 Å of its measured place. One Se atom's nearest Se in the measured crystal lies at 2.52 Å, and in the relaxed one those two lie 2.42 Å apart. Either the calculation or the measurement may be at fault, since published coordinates are often much less sure than the cell."], "notes_on_the_results": {"notes": ["Relaxed Ba₃Ta₂Se₉: space group P2_1/c, 56 atoms in the primitive cell, 29.08 Å³ per atom, 6.06 g/cm³", "Neighbours: Ba1 has 10 Se at 3.32 to 4.06 Å [2 more Se at 4.41 to 4.47 Å]. Ba2 has 11 Se at 3.28 to 4.17 Å and 2 Ta at 4.13 and 4.18 Å [1 more Se at 4.35 Å]. Ba3 has 12 Se at 3.34 to 4.09 Å [distorted BaSe₁₂ anticuboctahedron]. Ta1 has 6 Se at 2.38 to 2.78 Å [TaSe₆ octahedron, uneven bonds, angles 54 to 108°]. Ta2 has 6 Se at 2.40 to 3.07 Å [TaSe₆ octahedron, uneven bonds, angles 69 to 102°]. Se1 has 2 Ta at 2.46 and 3.07 Å and 4 Ba at 3.37 to 3.79 Å. Se2 and Se4 have 1 Ta at 2.40 to 2.45 Å and 4 Ba (3 at 3.28 to 3.68 and 1 at 4.00 to 4.16 Å). Se3 has 1 Ta at 2.48 Å, 1 Se at 2.97 Å and 3 Ba (1 at 3.33, 1 at 3.34 and 1 at 3.63 Å). Se5 has 2 Se at 2.42 and 2.97 Å, 2 Ta at 2.72 and 2.76 Å and 4 Ba at 3.65 to 3.88 Å. Se6 has 1 Ta at 2.38 Å and 4 Ba (2 at 3.40 to 3.42 and 2 at 4.06 to 4.09 Å). Se7 has 1 Se at 2.42 Å, 1 Ta at 2.62 Å (Se–Se–Ta 65°) and 2 Ba at 3.35 and 3.40 Å. Se8 has 2 Ta at 2.52 and 2.78 Å (84° apart) and 4 Ba at 3.35 to 4.17 Å. Se9 has 1 Ta at 2.41 Å and 4 Ba at 3.42 to 3.67 Å. The shortest Ta–Ta distance is 3.54 Å.", "DFT ends in this structure both from the starting structure and from a learned potential's guess. Those two relaxations were in r²SCAN, from whose result r²SCAN0 went on.", "Formation energy: −1.603 eV per atom, from bcc Ba (space group Im-3m), bcc Ta (space group Im-3m) and trigonal Se (space group P3_121).", "Magnetism: no moments.", "r²SCAN had relaxed the crystal to 29.36 Å³ per atom.", "Band gap (r²SCAN0): 2.80 eV, direct, at Γ. On this structure r²SCAN's gap is 1.53 eV, and direct. r²SCAN0 is meant for wide gaps. In our tests, those that it put under 5 eV were 0.8 eV too wide on average."]}, "run_times": {"this_calculation": ["The learned potential PET-MAD, first guess at the structure, which DFT may not use (56 atoms): 14 s on 4 vCPUs (AMD EPYC).", "r²SCAN single point, 4 runs (56 atoms): from 18 s (2 k-points) to 5.2 min (30 k-points) on 4 vCPUs, summing to 7.8 min.", "r²SCAN single point, 3 runs (56 atoms): from 29 s (6 k-points, spin-polarised) to 67 s (30 k-points) on 16 vCPUs (AMD EPYC), summing to 2.2 min.", "r²SCAN relaxation, 3 runs (56 atoms): from 34 s (2 k-points, 9 steps) to 5.9 min (30 k-points, 10 steps) on 16 vCPUs (Intel Xeon), summing to 7.6 min.", "r²SCAN relaxation (56 atoms, 4 k-points, 8 steps): 92 s on 4 vCPUs (AMD EPYC 9R45).", "r²SCAN0 relaxation (56 atoms, 2 k-points, 11 steps): 5.2 min on 32 vCPUs (Intel Xeon).", "r²SCAN0 single point (56 atoms, 2 k-points): 75 s on 32 vCPUs (AMD EPYC).", "r²SCAN single point with band energies, 2 runs (56 atoms, 6 k-points): 39 s (bands at 18 k-points) and 58 s (bands at 32 k-points) on 16 vCPUs (AMD EPYC).", "r²SCAN0 single point with band energies (56 atoms, 4 k-points, bands at 2 k-points): 3.5 min on 32 vCPUs (Intel Xeon).", "Together these used 9.0 vCPU-hours."]}}